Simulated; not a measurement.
{"material": "amorphous Ga₂Si₂O₇ on Ge", "family": "amorphous insulators on silicon, germanium and other cubic channels", "design": {"channel": "Ge", "host": "Ga", "guest": "Si", "share": 0.5, "nitrogen": 0}, "what": "one periodic stack of amorphous Ga₂Si₂O₇ and Ge(001), with two interfaces", "formula": "Ga26Ge88O107Si26", "method": "A stack is periodic, with two abrupt interfaces on Ge(001), and has no native oxide, interlayer, hydrogen or fixed charge. The insulator has just enough extra anions to take the electrons of the faces' cut bonds. The insulator was melted and quenched between the faces by the learned potential PET-MAD, with every mass set to 25 u, under restraints that keep the channel whole, its back bonds free of anions, the anions apart and the film unpolarised. Then r²SCAN relaxed it for up to about eight steps at one k-point, with the channel's inner planes held, and lined up the two sides by the potentials at their atoms. The insulator's edges are medians over 6 cells of the glass alone, which PET-MAD quenched and r²SCAN relaxed. They are from PBE0 with 1/ε∞ of exact exchange, in one snapshot of PET-MAD's zero-point and 300 K vibrations. The channel's edges are HSE06's at r²SCAN's lattice, with the valence edge raised as spin–orbit coupling raises r²SCAN's. The code is our DFT code, but for the channel's lattice and spin–orbit shift and the glass's ε∞, which are VASP's.", "check_against_measurements": {"summary": "This method failed its check, against internal photoemission from one group on 12 channels and photoemission from seven groups on silicon. Between channels, a change in the insulator's conduction edge over the channel's valence edge was 0.68 eV off (root mean square), where 0.5 was allowed and predicting no change gives 0.70. A change of insulator was 0.69 eV off for electrons, against 0.64, and 0.87 for holes, against 0.92. Without silica, both were about twice as far off as predicting no change. Against internal photoemission, the conduction edges of insulators other than silica lay 0.5 eV too low on silicon, on average, and 0.5 eV too high on germanium. Barriers for holes were 0.7 eV too high on average, and Al₂O₃'s and HfO₂'s on silicon 0.9 to 2.3 eV too high. Nine of the alloy channels weren't compared, SiGe among them. The channel's gap, which the barrier for electrons subtracts, is unchecked, as are the density, the permittivity and the bonds.", "properties": {}}, "caveats": ["The potential feels no long-range field, and it sets where the ions near the interface end up, and so the interface's dipole. Melting eight pairs again in r²SCAN moved their mean barriers by up to 0.7 eV, and the standard errors leave that out.", "A stack has a gap if r²SCAN gives it over 0.3 eV at its one k-point. The others are averaged in, and the mean is unsound if they are the majority.", "By our own rule, a cell is partly crystallised if its cations' strongest Bragg peak is over half a perfect crystal's. Glassy ones have 0.15 to 0.4 of it, and some lie between.", "The hybrid's gaps of these glasses can miss those of real films by about 2 eV either way. Silica's is 9.9 eV against a measured 8.9 (Afanas'ev and Stesmans, 2000)."], "this_stack": {"electron_barrier_ev": 1.339, "hole_barrier_ev": 4.88, "r2scan_gap_at_one_k_point_ev": 0.685}, "mean_of_all_stacks": {"electron_barrier_ev": 2.037, "hole_barrier_ev": 4.182, "percent_with_a_gap": 100.0}, "partly_crystallised": false, "strongest_bragg_peak_of_the_cations": 0.193, "mean_atom_of_the_channel_faces": {"bonds_to_insulator_anions": 2.062, "bonds_to_insulator_cations": 0.0, "bonds_along_the_face": 0.0, "share_with_under_four_bonds": 0.0}, "largest_force_left_ev_angstrom": 0.102, "quench_ps": 14.7, "structure_from_learned_potential": {"lattice_angstrom": [[11.361, 0.0, 0.0], [0.0, 11.361, 0.0], [0.0, 0.0, 32.555]], "sites_fractional": [["Ge", 0.9664, 0.001, 0.4379], ["Ge", 0.2866, 0.2927, 0.4486], ["Ge", 0.0079, 0.504, 0.43], ["Ge", 0.2054, 0.7198, 0.4443], ["Ge", 0.5034, 0.013, 0.4355], ["Ge", 0.7198, 0.2225, 0.4399], ["Ge", 0.4834, 0.5121, 0.4355], ["Ge", 0.7836, 0.7633, 0.4369], ["Ge", 0.1348, 0.3683, 0.3947], ["Ge", 0.3684, 0.1358, 0.397], ["Ge", 0.1173, 0.8802, 0.3996], ["Ge", 0.357, 0.6339, 0.3935], ["Ge", 0.6244, 0.3816, 0.3976], ["Ge", 0.8609, 0.1286, 0.391], ["Ge", 0.6227, 0.8675, 0.3967], ["Ge", 0.8785, 0.6271, 0.3887], ["Ge", 0.0002, 0.2487, 0.351], ["Ge", 0.2465, 0.0016, 0.3533], ["Ge", 0.0055, 0.7563, 0.3493], ["Ge", 0.2485, 0.4979, 0.3491], ["Ge", 0.5003, 0.2546, 0.3517], ["Ge", 0.7435, 0.9941, 0.3497], ["Ge", 0.4959, 0.7495, 0.3512], ["Ge", 0.7478, 0.4986, 0.3501], ["Ge", 0.125, 0.125, 0.3054], ["Ge", 0.375, 0.375, 0.3054], ["Ge", 0.125, 0.625, 0.3054], ["Ge", 0.375, 0.875, 0.3054], ["Ge", 0.625, 0.125, 0.3054], ["Ge", 0.875, 0.375, 0.3054], ["Ge", 0.625, 0.625, 0.3054], ["Ge", 0.875, 0.875, 0.3054], ["Ge", 0.0, 0.0, 0.2617], ["Ge", 0.25, 0.25, 0.2617], ["Ge", 0.0, 0.5, 0.2617], ["Ge", 0.25, 0.75, 0.2617], ["Ge", 0.5, 0.0, 0.2617], ["Ge", 0.75, 0.25, 0.2617], ["Ge", 0.5, 0.5, 0.2617], ["Ge", 0.75, 0.75, 0.2617], ["Ge", 0.125, 0.375, 0.2181], ["Ge", 0.375, 0.125, 0.2181], ["Ge", 0.125, 0.875, 0.2181], ["Ge", 0.375, 0.625, 0.2181], ["Ge", 0.625, 0.375, 0.2181], ["Ge", 0.875, 0.125, 0.2181], ["Ge", 0.625, 0.875, 0.2181], ["Ge", 0.875, 0.625, 0.2181], ["Ge", 0.0, 0.25, 0.1745], ["Ge", 0.25, 0.0, 0.1745], ["Ge", 0.0, 0.75, 0.1745], ["Ge", 0.25, 0.5, 0.1745], ["Ge", 0.5, 0.25, 0.1745], ["Ge", 0.75, 0.0, 0.1745], ["Ge", 0.5, 0.75, 0.1745], ["Ge", 0.75, 0.5, 0.1745], ["Ge", 0.125, 0.125, 0.1309], ["Ge", 0.375, 0.375, 0.1309], ["Ge", 0.125, 0.625, 0.1309], ["Ge", 0.375, 0.875, 0.1309], ["Ge", 0.625, 0.125, 0.1309], ["Ge", 0.875, 0.375, 0.1309], ["Ge", 0.625, 0.625, 0.1309], ["Ge", 0.875, 0.875, 0.1309], ["Ge", 0.0085, 0.9943, 0.0849], ["Ge", 0.2602, 0.2352, 0.0874], ["Ge", 0.0036, 0.5036, 0.0899], ["Ge", 0.2572, 0.7397, 0.0872], ["Ge", 0.5103, 0.9904, 0.0835], ["Ge", 0.7558, 0.2432, 0.0873], ["Ge", 0.5051, 0.5005, 0.088], ["Ge", 0.7489, 0.7532, 0.0849], ["Ge", 0.139, 0.379, 0.0535], ["Ge", 0.3834, 0.1077, 0.0389], ["Ge", 0.1362, 0.8602, 0.0415], ["Ge", 0.4001, 0.6359, 0.043], ["Ge", 0.6345, 0.375, 0.0469], ["Ge", 0.8839, 0.1238, 0.0424], ["Ge", 0.6354, 0.8706, 0.0328], ["Ge", 0.8861, 0.6324, 0.0459], ["Ge", 0.0064, 0.2755, 0.0101], ["Ge", 0.2965, 0.9356, 0.9972], ["Ge", 0.9804, 0.7738, 0.9954], ["Ge", 0.2827, 0.4795, 0.0114], ["Ge", 0.4911, 0.2698, 0.0049], ["Ge", 0.7851, 0.0001, 0.9896], ["Ge", 0.52, 0.7409, 0.9789], ["Ge", 0.7911, 0.4771, 0.0077], ["O", 0.9375, 0.2524, 0.841], ["O", 0.0709, 0.3102, 0.6968], ["O", 0.1043, 0.6021, 0.4574], ["O", 0.4541, 0.0145, 0.65], ["Ga", 0.9794, 0.1824, 0.6885], ["Ga", 0.2369, 0.3936, 0.8117], ["Si", 0.2063, 0.979, 0.9048], ["O", 0.4841, 0.471, 0.7503], ["Ga", 0.2406, 0.0719, 0.5767], ["O", 0.5966, 0.1302, 0.4508], ["O", 0.9803, 0.3993, 0.6192], ["O", 0.2088, 0.9631, 0.9533], ["O", 0.6667, 0.9566, 0.7985], ["O", 0.1953, 0.5151, 0.9677], ["O", 0.0075, 0.1386, 0.6326], ["Si", 0.2401, 0.3386, 0.5453], ["O", 0.515, 0.8698, 0.8507], ["O", 0.8761, 0.6325, 0.7985], ["Si", 0.4759, 0.5196, 0.9177], ["O", 0.4263, 0.9544, 0.4785], ["O", 0.897, 0.896, 0.9771], ["O", 0.9931, 0.0817, 0.4823], ["Si", 0.4919, 0.0951, 0.6107], ["Ga", 0.0594, 0.6941, 0.8921], ["O", 0.3495, 0.8141, 0.6494], ["Si", 0.7129, 0.4001, 0.8816], ["O", 0.894, 0.9162, 0.7867], ["Ga", 0.1997, 0.6188, 0.533], ["O", 0.1744, 0.9199, 0.7797], ["O", 0.616, 0.5772, 0.6949], ["Ga", 0.0646, 0.6911, 0.6275], ["O", 0.812, 0.139, 0.7883], ["O", 0.9653, 0.2346, 0.9151], ["O", 0.351, 0.453, 0.9112], ["O", 0.6117, 0.7781, 0.9358], ["O", 0.765, 0.5638, 0.9636], ["O", 0.3865, 0.4098, 0.4604], ["O", 0.9721, 0.6004, 0.6595], ["O", 0.4902, 0.2578, 0.7782], ["O", 0.3136, 0.7473, 0.8322], ["Si", 0.7538, 0.3103, 0.6955], ["O", 0.84, 0.0786, 0.5611], ["Si", 0.5146, 0.5934, 0.7273], ["O", 0.3242, 0.1, 0.7713], ["Si", 0.7932, 0.0085, 0.8085], ["O", 0.2269, 0.0123, 0.6328], ["O", 0.023, 0.8518, 0.6211], ["O", 0.4676, 0.3028, 0.6972], ["O", 0.7776, 0.5232, 0.6215], ["O", 0.9968, 0.7016, 0.9458], ["O", 0.0285, 0.0238, 0.7003], ["O", 0.3742, 0.3658, 0.9918], ["Si", 0.5229, 0.3195, 0.6517], ["O", 0.2808, 0.9663, 0.7071], ["O", 0.729, 0.4847, 0.8405], ["Ga", 0.6271, 0.1515, 0.9243], ["O", 0.4873, 0.589, 0.9604], ["O", 0.3958, 0.8719, 0.768], ["O", 0.997, 0.7857, 0.7329], ["Ga", 0.1725, 0.8339, 0.829], ["O", 0.3077, 0.2632, 0.8303], ["O", 0.5671, 0.2556, 0.959], ["O", 0.6405, 0.0087, 0.5265], ["O", 0.353, 0.5951, 0.5473], ["O", 0.9092, 0.3841, 0.9879], ["O", 0.7374, 0.6892, 0.5576], ["Si", 0.8926, 0.4824, 0.6458], ["Ga", 0.496, 0.9464, 0.5275], ["O", 0.3913, 0.645, 0.7045], ["O", 0.5956, 0.7157, 0.6231], ["Ga", 0.0631, 0.9886, 0.6459], ["O", 0.3268, 0.5231, 0.8242], ["O", 0.3901, 0.8304, 0.9726], ["O", 0.5034, 0.4488, 0.6309], ["O", 0.5301, 0.0371, 0.9086], ["Ga", 0.978, 0.4329, 0.5221], ["Ga", 0.0474, 0.5851, 0.7983], ["O", 0.0288, 0.5244, 0.7424], ["O", 0.6638, 0.303, 0.656], ["O", 0.1819, 0.6787, 0.6707], ["Si", 0.066, 0.379, 0.7398], ["O", 0.869, 0.6489, 0.8793], ["Si", 0.4165, 0.5096, 0.5877], ["Ga", 0.8581, 0.7659, 0.7606], ["Si", 0.3004, 0.9694, 0.7566], ["O", 0.225, 0.6191, 0.8931], ["O", 0.1936, 0.6649, 0.7642], ["O", 0.16, 0.3419, 0.9054], ["O", 0.6282, 0.0957, 0.6001], ["O", 0.7675, 0.0843, 0.9424], ["O", 0.0472, 0.5181, 0.9075], ["O", 0.7925, 0.679, 0.4821], ["Ga", 0.8873, 0.159, 0.5151], ["O", 0.7737, 0.2433, 0.489], ["O", 0.1482, 0.4523, 0.5367], ["O", 0.7091, 0.7602, 0.748], ["Si", 0.5296, 0.339, 0.7407], ["Ga", 0.6111, 0.8089, 0.7888], ["O", 0.4696, 0.0966, 0.8337], ["O", 0.5928, 0.4478, 0.9034], ["O", 0.5059, 0.6806, 0.7695], ["Si", 0.6482, 0.7725, 0.5823], ["Si", 0.1039, 0.2187, 0.9252], ["O", 0.2346, 0.7405, 0.4969], ["O", 0.4609, 0.6301, 0.8814], ["O", 0.0842, 0.4531, 0.83], ["Ga", 0.8899, 0.5642, 0.9292], ["O", 0.5346, 0.6135, 0.4726], ["O", 0.8251, 0.0213, 0.8573], ["Si", 0.3266, 0.6779, 0.661], ["O", 0.3485, 0.3882, 0.5723], ["Ga", 0.5816, 0.759, 0.8827], ["O", 0.2586, 0.2658, 0.5027], ["Ga", 0.0197, 0.2609, 0.5962], ["Si", 0.4643, 0.9951, 0.8679], ["Si", 0.9377, 0.2073, 0.7925], ["O", 0.0381, 0.1159, 0.7789], ["O", 0.1267, 0.8736, 0.8828], ["O", 0.9492, 0.4135, 0.468], ["O", 0.1275, 0.7007, 0.5758], ["O", 0.1521, 0.1097, 0.8984], ["Si", 0.204, 0.4824, 0.9196], ["O", 0.8258, 0.1893, 0.6993], ["Si", 0.7888, 0.6176, 0.839], ["Ga", 0.0242, 0.9684, 0.7546], ["O", 0.0679, 0.7111, 0.835], ["Ga", 0.6338, 0.5666, 0.6382], ["O", 0.6714, 0.3332, 0.7356], ["O", 0.716, 0.894, 0.5917], ["O", 0.6793, 0.714, 0.838], ["Ga", 0.0563, 0.8507, 0.5612], ["O", 0.1833, 0.2329, 0.5765], ["O", 0.533, 0.7934, 0.5484], ["O", 0.5457, 0.5403, 0.5674], ["Ga", 0.092, 0.66, 0.718], ["O", 0.1141, 0.2141, 0.9744], ["O", 0.408, 0.0472, 0.5709], ["O", 0.8469, 0.4173, 0.6879], ["O", 0.8627, 0.8905, 0.4516], ["Ga", 0.5002, 0.6381, 0.5254], ["O", 0.955, 0.3267, 0.7664], ["O", 0.3256, 0.9697, 0.8785], ["O", 0.9302, 0.5738, 0.5395], ["Ga", 0.3445, 0.7161, 0.7731], ["Si", 0.3321, 0.9505, 0.6611], ["O", 0.3449, 0.5901, 0.6236], ["O", 0.9303, 0.8055, 0.5329], ["Si", 0.3297, 0.6241, 0.8576], ["O", 0.963, 0.2832, 0.5439], ["O", 0.1957, 0.3742, 0.759], ["Ga", 0.9952, 0.3814, 0.8738], ["Si", 0.7138, 0.0212, 0.5686], ["O", 0.1392, 0.9803, 0.5512], ["O", 0.707, 0.2528, 0.8829], ["Si", 0.3955, 0.1827, 0.804], ["Ga", 0.8536, 0.1578, 0.8835], ["O", 0.4555, 0.2273, 0.6221], ["Si", 0.852, 0.6876, 0.5278], ["O", 0.8443, 0.4212, 0.901]]}, "structure_after_r2scan": {"lattice_angstrom": [[11.361, 0.0, 0.0], [0.0, 11.361, 0.0], [0.0, 0.0, 32.555]], "sites_fractional": [["Ge", 0.9622, 0.9984, 0.4353], ["Ge", 0.2833, 0.2889, 0.4447], ["Ge", 0.013, 0.5104, 0.429], ["Ge", 0.2115, 0.724, 0.4427], ["Ge", 0.5046, 0.0133, 0.4319], ["Ge", 0.7176, 0.2249, 0.4358], ["Ge", 0.4813, 0.5081, 0.4358], ["Ge", 0.7814, 0.763, 0.4335], ["Ge", 0.134, 0.3718, 0.3937], ["Ge", 0.3689, 0.1348, 0.3949], ["Ge", 0.1174, 0.8816, 0.3996], ["Ge", 0.3596, 0.6325, 0.3934], ["Ge", 0.6239, 0.385, 0.397], ["Ge", 0.8608, 0.129, 0.3892], ["Ge", 0.6213, 0.8663, 0.3952], ["Ge", 0.8813, 0.6297, 0.3876], ["Ge", 0.0005, 0.2498, 0.3497], ["Ge", 0.2462, 0.0014, 0.3519], ["Ge", 0.0075, 0.7578, 0.3483], ["Ge", 0.25, 0.4987, 0.3483], ["Ge", 0.5011, 0.2564, 0.3508], ["Ge", 0.7436, 0.9933, 0.3485], ["Ge", 0.4955, 0.7486, 0.3498], ["Ge", 0.7493, 0.4996, 0.3493], ["Ge", 0.125, 0.125, 0.3054], ["Ge", 0.375, 0.375, 0.3054], ["Ge", 0.125, 0.625, 0.3054], ["Ge", 0.375, 0.875, 0.3054], ["Ge", 0.625, 0.125, 0.3054], ["Ge", 0.875, 0.375, 0.3054], ["Ge", 0.625, 0.625, 0.3054], ["Ge", 0.875, 0.875, 0.3054], ["Ge", 0.0, 0.0, 0.2617], ["Ge", 0.25, 0.25, 0.2617], ["Ge", 0.0, 0.5, 0.2617], ["Ge", 0.25, 0.75, 0.2617], ["Ge", 0.5, 0.0, 0.2617], ["Ge", 0.75, 0.25, 0.2617], ["Ge", 0.5, 0.5, 0.2617], ["Ge", 0.75, 0.75, 0.2617], ["Ge", 0.125, 0.375, 0.2181], ["Ge", 0.375, 0.125, 0.2181], ["Ge", 0.125, 0.875, 0.2181], ["Ge", 0.375, 0.625, 0.2181], ["Ge", 0.625, 0.375, 0.2181], ["Ge", 0.875, 0.125, 0.2181], ["Ge", 0.625, 0.875, 0.2181], ["Ge", 0.875, 0.625, 0.2181], ["Ge", 0.0, 0.25, 0.1745], ["Ge", 0.25, 0.0, 0.1745], ["Ge", 0.0, 0.75, 0.1745], ["Ge", 0.25, 0.5, 0.1745], ["Ge", 0.5, 0.25, 0.1745], ["Ge", 0.75, 0.0, 0.1745], ["Ge", 0.5, 0.75, 0.1745], ["Ge", 0.75, 0.5, 0.1745], ["Ge", 0.125, 0.125, 0.1309], ["Ge", 0.375, 0.375, 0.1309], ["Ge", 0.125, 0.625, 0.1309], ["Ge", 0.375, 0.875, 0.1309], ["Ge", 0.625, 0.125, 0.1309], ["Ge", 0.875, 0.375, 0.1309], ["Ge", 0.625, 0.625, 0.1309], ["Ge", 0.875, 0.875, 0.1309], ["Ge", 0.0052, 0.9958, 0.0847], ["Ge", 0.2568, 0.2368, 0.0877], ["Ge", 0.0028, 0.5042, 0.0898], ["Ge", 0.2555, 0.7405, 0.0867], ["Ge", 0.507, 0.9906, 0.0829], ["Ge", 0.7534, 0.2437, 0.0867], ["Ge", 0.5043, 0.4991, 0.0869], ["Ge", 0.7478, 0.7551, 0.0848], ["Ge", 0.1354, 0.3785, 0.0524], ["Ge", 0.3731, 0.1061, 0.039], ["Ge", 0.1273, 0.8574, 0.0411], ["Ge", 0.3949, 0.6325, 0.0414], ["Ge", 0.6271, 0.3676, 0.0439], ["Ge", 0.8818, 0.1255, 0.0408], ["Ge", 0.6312, 0.8693, 0.031], ["Ge", 0.8817, 0.6303, 0.0455], ["Ge", 0.0015, 0.2786, 0.0085], ["Ge", 0.2805, 0.9366, 0.9964], ["Ge", 0.9736, 0.7685, 0.9932], ["Ge", 0.2776, 0.4771, 0.0098], ["Ge", 0.4795, 0.2608, 0.0025], ["Ge", 0.7829, 0.9981, 0.9888], ["Ge", 0.5079, 0.7406, 0.9798], ["Ge", 0.7827, 0.4774, 0.008], ["O", 0.9127, 0.2516, 0.8372], ["O", 0.0527, 0.3043, 0.6935], ["O", 0.1117, 0.604, 0.4594], ["O", 0.4389, 0.9996, 0.6467], ["Ga", 0.9636, 0.1762, 0.6836], ["Ga", 0.2175, 0.3859, 0.8086], ["Si", 0.2062, 0.9742, 0.9034], ["O", 0.4684, 0.4617, 0.7454], ["Ga", 0.228, 0.0659, 0.5724], ["O", 0.5985, 0.1288, 0.4472], ["O", 0.9571, 0.3852, 0.615], ["O", 0.1907, 0.9479, 0.9515], ["O", 0.6511, 0.9494, 0.798], ["O", 0.1872, 0.51, 0.9659], ["O", 0.9969, 0.1295, 0.6285], ["Si", 0.2287, 0.3306, 0.5409], ["O", 0.4971, 0.8483, 0.8431], ["O", 0.8616, 0.6259, 0.7971], ["Si", 0.4659, 0.5165, 0.9162], ["O", 0.4235, 0.9522, 0.474], ["O", 0.892, 0.8918, 0.9753], ["O", 0.9874, 0.0763, 0.4808], ["Si", 0.4768, 0.0826, 0.6079], ["Ga", 0.0353, 0.6709, 0.8887], ["O", 0.3318, 0.7999, 0.6437], ["Si", 0.7004, 0.3914, 0.8807], ["O", 0.8748, 0.9113, 0.7825], ["Ga", 0.1933, 0.6145, 0.5264], ["O", 0.1528, 0.9141, 0.7757], ["O", 0.5885, 0.5763, 0.6881], ["Ga", 0.0471, 0.6794, 0.6213], ["O", 0.791, 0.1333, 0.7846], ["O", 0.9671, 0.226, 0.9084], ["O", 0.3435, 0.4475, 0.9101], ["O", 0.5913, 0.7815, 0.934], ["O", 0.7522, 0.5587, 0.9629], ["O", 0.3834, 0.4027, 0.4582], ["O", 0.9506, 0.5899, 0.6519], ["O", 0.4697, 0.2486, 0.775], ["O", 0.2938, 0.7359, 0.8285], ["Si", 0.7344, 0.3018, 0.6908], ["O", 0.8266, 0.0885, 0.5583], ["Si", 0.494, 0.5867, 0.7232], ["O", 0.3021, 0.094, 0.7608], ["Si", 0.7773, 0.0037, 0.806], ["O", 0.2129, 0.0022, 0.6282], ["O", 0.0123, 0.8428, 0.6171], ["O", 0.448, 0.2872, 0.6946], ["O", 0.7531, 0.5084, 0.6159], ["O", 0.985, 0.6917, 0.9437], ["O", 0.0129, 0.0177, 0.6969], ["O", 0.3683, 0.3637, 0.9897], ["Si", 0.5007, 0.3072, 0.6488], ["O", 0.2585, 0.944, 0.7017], ["O", 0.7183, 0.4745, 0.8394], ["Ga", 0.6185, 0.1379, 0.9214], ["O", 0.478, 0.5891, 0.9578], ["O", 0.3717, 0.8639, 0.7649], ["O", 0.9731, 0.7774, 0.7291], ["Ga", 0.1547, 0.8278, 0.8257], ["O", 0.2813, 0.2482, 0.8235], ["O", 0.5254, 0.2217, 0.9532], ["O", 0.6294, 0.0109, 0.5233], ["O", 0.3431, 0.5853, 0.5454], ["O", 0.9038, 0.3883, 0.986], ["O", 0.7237, 0.6855, 0.5523], ["Si", 0.8697, 0.4722, 0.64], ["Ga", 0.4867, 0.9439, 0.5237], ["O", 0.3649, 0.6371, 0.7025], ["O", 0.6003, 0.7245, 0.6216], ["Ga", 0.0495, 0.9794, 0.6427], ["O", 0.3121, 0.5112, 0.8217], ["O", 0.382, 0.8366, 0.974], ["O", 0.4748, 0.4353, 0.6295], ["O", 0.5567, 0.0221, 0.8919], ["Ga", 0.9699, 0.4293, 0.5188], ["Ga", 0.0312, 0.5789, 0.795], ["O", 0.0078, 0.5191, 0.7384], ["O", 0.6418, 0.2916, 0.6523], ["O", 0.1584, 0.6727, 0.6675], ["Si", 0.0451, 0.374, 0.7362], ["O", 0.8601, 0.6329, 0.8783], ["Si", 0.3966, 0.4993, 0.5871], ["Ga", 0.8372, 0.7595, 0.7585], ["Si", 0.2774, 0.9591, 0.7509], ["O", 0.21, 0.6063, 0.8898], ["O", 0.1706, 0.6594, 0.7616], ["O", 0.1585, 0.338, 0.9026], ["O", 0.6136, 0.0847, 0.5983], ["O", 0.7637, 0.0838, 0.9403], ["O", 0.0333, 0.5038, 0.9066], ["O", 0.7909, 0.6717, 0.4774], ["Ga", 0.8792, 0.1576, 0.5105], ["O", 0.7715, 0.2484, 0.4849], ["O", 0.1396, 0.4457, 0.5329], ["O", 0.6868, 0.7488, 0.7491], ["Si", 0.5114, 0.3282, 0.7371], ["Ga", 0.5909, 0.8003, 0.7902], ["O", 0.4327, 0.0721, 0.8248], ["O", 0.5824, 0.4417, 0.903], ["O", 0.4845, 0.6716, 0.766], ["Si", 0.6454, 0.775, 0.5791], ["Si", 0.1044, 0.2158, 0.9224], ["O", 0.2466, 0.7425, 0.4951], ["O", 0.4465, 0.6224, 0.8782], ["O", 0.0664, 0.4473, 0.8275], ["Ga", 0.8804, 0.5476, 0.9309], ["O", 0.5321, 0.6002, 0.4759], ["O", 0.82, 0.0169, 0.8535], ["Si", 0.3027, 0.6673, 0.6584], ["O", 0.3381, 0.378, 0.5681], ["Ga", 0.5666, 0.7521, 0.8815], ["O", 0.2502, 0.258, 0.4986], ["Ga", 0.0051, 0.2507, 0.5914], ["Si", 0.4584, 0.9804, 0.8607], ["Si", 0.9151, 0.2041, 0.7892], ["O", 0.0165, 0.1125, 0.7761], ["O", 0.1222, 0.8866, 0.8763], ["O", 0.947, 0.4169, 0.4645], ["O", 0.118, 0.6928, 0.5706], ["O", 0.1669, 0.1105, 0.8982], ["Si", 0.1978, 0.4746, 0.9182], ["O", 0.8097, 0.1823, 0.6939], ["Si", 0.7772, 0.6074, 0.8381], ["Ga", 0.0041, 0.966, 0.7513], ["O", 0.0527, 0.704, 0.8333], ["Ga", 0.6115, 0.5655, 0.6304], ["O", 0.653, 0.322, 0.7315], ["O", 0.7198, 0.8937, 0.5854], ["O", 0.6689, 0.7034, 0.8387], ["Ga", 0.047, 0.8432, 0.5573], ["O", 0.1719, 0.2252, 0.5725], ["O", 0.5251, 0.7942, 0.547], ["O", 0.5298, 0.5463, 0.5732], ["Ga", 0.0703, 0.655, 0.7147], ["O", 0.1042, 0.2148, 0.9716], ["O", 0.3952, 0.0374, 0.5674], ["O", 0.8249, 0.4106, 0.683], ["O", 0.8563, 0.8908, 0.4493], ["Ga", 0.4906, 0.637, 0.527], ["O", 0.9333, 0.3222, 0.7624], ["O", 0.3363, 0.956, 0.8852], ["O", 0.9167, 0.5666, 0.538], ["Ga", 0.3244, 0.7074, 0.7694], ["Si", 0.3155, 0.9361, 0.6561], ["O", 0.3178, 0.5765, 0.6217], ["O", 0.92, 0.7984, 0.5297], ["Si", 0.315, 0.6143, 0.8545], ["O", 0.9588, 0.2784, 0.5388], ["O", 0.1744, 0.3723, 0.7558], ["Ga", 0.9791, 0.3726, 0.8714], ["Si", 0.7041, 0.023, 0.565], ["O", 0.1284, 0.9729, 0.547], ["O", 0.6945, 0.2451, 0.8812], ["Si", 0.3693, 0.1697, 0.7967], ["Ga", 0.8421, 0.1507, 0.8819], ["O", 0.4357, 0.213, 0.6193], ["Si", 0.8419, 0.6807, 0.524], ["O", 0.8308, 0.4097, 0.9009]]}, "definitions": "The barrier for holes is the channel's valence edge less the insulator's, and that for electrons is the insulator's conduction edge less the channel's. By our own rule, the glass's valence edge passes over one filled level for every 20 anions, which in oxides usually puts it 0.2 to 0.7 eV under the highest, and with nitrogen can put it further. Its conduction edge passes over up to as many empty levels that are spread over fewer than ten atoms.", "run_times": ["r²SCAN and HSE06 on the channel's crystal in our DFT code (8 atoms): 44 s on 16 vCPUs (Intel Xeon).", "melt, quench and vibrations of the glass with PET-MAD, 6 runs (121 atoms): 2,472 to 2,570 s each on 4 vCPUs (AMD EPYC).", "r²SCAN relaxation of the glass in our DFT code, 6 runs (121 atoms): 271 to 536 s each on 16 vCPUs (AMD EPYC, Intel Xeon).", "levels of the glass in our DFT code, once with HSE06 and twice with dielectric-dependent PBE0, 6 runs (121 atoms): 306 to 722 s each on 16 vCPUs (AMD EPYC).", "melt and quench of the insulator on the channel with PET-MAD, 10 runs (247 atoms): 637 to 1,507 s each on 16 vCPUs (AMD EPYC).", "r²SCAN relaxation of the stack in our DFT code, 10 runs (247 atoms): 247 to 859 s each on 16 vCPUs (AMD EPYC, Intel Xeon)."]}